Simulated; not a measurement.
{"formula": "Ca2Au6Ga", "space_group": "P-3m1", "property": "Mössbauer parameters", "of": {"nucleus": "197Au"}, "method": {"name": "r²SCAN", "program": "dft", "known_error": "Those of linear gold(I) were 11 to 38% too small, and those of square-planar gold(III) up to 1.9 mm/s off, most of all where the measured one is near zero."}, "notes": ["Spin–orbit coupling is left out, which can move the gradients at and beside Au. In our tests it moved some heavy elements' by next to nothing, and Bi's in Bi₂Se₃ by over half.", "The line was fitted to shifts from −1.47 to +2.45 mm/s, so one outside that range may be further off."], "values": {"sites": {"Au": {"isomer_shift_mm_per_s": null, "quadrupole_splitting_mm_per_s": -1.25, "Vzz_1e21_V_per_m2": -11.4, "asymmetry": 0.44, "Vzz_axis": "at right angles to c"}}}, "structure": {"cell": {"a": 6.011, "c": 5.843}, "sites": [["Ca", "2d", "1/3", "2/3", 0.1599], ["Au", "6i", 0.1773, 0.8227, 0.6888], ["Ga", "1a", 0, 0, 0]], "relaxed_in": "r²SCAN", "starting_structure": "a calculated one from the Alexandria database"}, "ground_state": {"method": "r²SCAN", "program": "dft", "energy_above_hull_meV_per_atom": 23, "magnetic_order": "none"}, "notes_on_the_results": {"notes": ["The parameters are for atoms at rest. Velocities are for the γ ray of 77.3 keV. The splitting has the sign of eQVzz, for the ground level's tabulated quadrupole moment Q of +547 mb (Stone, IAEA, INDC(NDS)-0833, 2021).", "At Au the isomer shift comes out as +3.29 mm/s.", "By Löwdin's projections in the DFT code, Au's d orbitals hold 9.71 electrons, and dxy + dx²−y² − (dxz + dyz)/2 − dz² is +0.01, with z along the axis of Vzz. These counts move charge from anions to cations, so they compare only between sites with like neighbours, and to about 0.03 electron. A positive imbalance makes Vzz more positive, but uneven p orbitals, which aren't counted, often outweigh it.", "The isomer shift is against a source in Pt, from the density at the nucleus by a straight line that is fitted to the measured shifts of 12 sites. It misses those by nearly a fifth of their range, so the shift isn't given as a value."]}, "run_times": {"this_property": ["r²SCAN single point with electric field gradients (9 atoms, 2,688 k-points): 4.1 min on 4 vCPUs (Intel Xeon).", "r²SCAN single point with electric field gradients on a coarser k-mesh as a check (9 atoms, 1,188 k-points): 44 s on 4 vCPUs (Intel Xeon).", "r²SCAN single point (9 atoms, 576 k-points): 28 s on 4 vCPUs (AMD EPYC).", "Together these used 21 vCPU-minutes."]}}